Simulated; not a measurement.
{"formula": "Mn2RhSe4", "space_group": "Cm", "property": "lattice thermal conductivity", "of": {"temperature_K": 600}, "method": {"name": "the phonons' Boltzmann equation with three-phonon, four-phonon and isotope scattering but none by electrons or spins, and wave-like tunnelling between branches, on forces from r²SCAN", "program": "The DFT code, phono3py 4.13 and FourPhonon 1.3, with our own scripts for the force constants", "known_error": "In our test on six metals, against the lattice's part in published calculations that have the electrons' scattering, three came within 15% and three were about 2 to 4 times too high, and four carbides and nitrides that we checked for their high values were 4 to 9 times too high."}, "notes": ["The crystal is taken as perfectly ordered, and any mixing of its elements on one kind of site, as in a solid solution, would usually lower the conductivity, and greatly if their masses differ widely.", "The conductivity is a mean over directions, for the perfect lattice as it is at 0 K, whether or not that survives to this temperature.", "The force constants were fitted to the forces in 100 randomly displaced supercells, without the long-range forces of Born charges, which need a gap.", "In r²SCAN the crystal has no gap, or one of under 0.1 eV. Heat that electrons carry, which is most of a good metal's, is left out, and so is their scattering of phonons. In our test, InAs, InSb and black phosphorus, whose calculated gaps are under 0.1 eV, came within 13% of their measured conductivities. Cu, TiC and θ-TaN came within 15% of the lattice's part in published calculations that have that scattering, but W was 4 times as high. Al was about 2 to 3.5 times as high as published even without it. TiN, HfN, TaC and NbC, which were checked for their high values, were 4 to 9 times as high as published lattice parts.", "The strongest bonds set the cubic forces' share, which says little of a loosely held atom.", "The carriers' medians are weighted by the heat that each mode carries, and that of the free path needn't be the product of the other two. These medians follow whichever modes still carry the heat, so more scattering can raise them.", "Branches are counted from the lowest at each wavevector.", "The phonons' mesh has 1,530 wavevectors, and a listed mode's share of the heat is that of all its equivalent wavevectors together. The modes nearest Γ also stand for the longer waves that the mesh misses, so their shares, and those of the lowest frequencies, depend on the mesh.", "Tunnelling between branches is in the conductivity, and is left out of the shares of the heat and of the medians.", "An element's sites are numbered in the order in which the structure lists them.", "The heat capacity and the diffusivity too are the vibrations' alone.", "The supercells' electrons are smeared by 0.2 eV, which weakens any anomaly that comes from the Fermi surface.", "Wavevectors q are in the reciprocal axes of the conventional cell.", "The remaining notes are on the crystal's structure and ground state.", "Without a U, r²SCAN can turn an insulating sulfide or selenide with moments into a metal, as r²SCAN did GaV₄S₈ in our tests, though most such metals had no gap in HSE06 either.", "r²SCAN can give a metal moments that are too large, or that the real one lacks, and can choose the wrong order."], "caution": "Some of these results are doubtful; see the notes after them.", "structure": {"cell": {"a": 13.415, "b": 3.702, "c": 6.446, "beta": 118.46}, "sites": [["Mn", "2a", 0, 0, 0], ["Mn", "2a", 0.2555, 0, 0.2825], ["Rh", "2a", 0.5129, 0, 0.5495], ["Se", "2a", 0.1311, 0, 0.8099], ["Se", "2a", 0.3842, 0, 0.731], ["Se", "2a", 0.6193, 0, 0.3087], ["Se", "2a", 0.894, 0, 0.2593]], "relaxed_in": "r²SCAN", "starting_structure": "a calculated one from the Open Quantum Materials Database"}, "values": {"conductivity_W_per_m_K": 0.97, "conductivity_by_axis_W_per_m_K": {"a": 0.79, "b": 1.3, "c": 0.87}, "principal_conductivities_W_per_m_K": [0.72, 0.87, 1.3], "isotopically_pure_conductivity_W_per_m_K": 0.97, "conductivity_in_100_nm_grains_W_per_m_K": 0.88, "conductivity_by_axis_within_one_100_nm_grain_W_per_m_K": {"a": 0.71, "b": 1.2, "c": 0.78}, "frequency_below_which_heat_is_carried_in_100_nm_grains_cm-1": {"50%": 51, "90%": 106}, "percent_of_heat_by_the_lowest_three_branches_in_100_nm_grains": 79, "lattice_thermal_diffusivity_mm2_per_s": 0.47, "isochoric_heat_capacity_MJ_per_m3_K": 2.04, "heat_carriers": {"median_free_path_nm": 5.5, "median_speed_km_per_s": 1.9, "median_lifetime_ps": 2.7, "percent_of_heat_capacity_that_carries_half_the_heat": 1.5}, "frequency_below_which_heat_is_carried_cm-1": {"50%": 48, "90%": 102}, "percent_of_heat_by_frequency_cm-1": {"0 to 20": 13, "20 to 40": 27, "40 to 60": 24, "60 to 80": 17, "80 to 100": 8, "100 to 120": 4, "120 to 140": 2, "over 140": 4}, "percent_of_heat_by_branch": {"1": 24, "2": 27, "3": 30, "4": 4, "5": 3, "6": 3, "7 to 21": 9}, "modes_that_carry_the_most_heat": [{"branch": 3, "at": "q = (0, 1/17, 0)", "equivalent_wavevectors": 2, "frequency_cm-1": 23, "speed_km_per_s": 4.2, "lifetime_ps": 17, "percent_of_heat": 2.7}, {"branch": 3, "at": "q = (1/5, 0, 0)", "equivalent_wavevectors": 2, "frequency_cm-1": 19, "speed_km_per_s": 3.4, "lifetime_ps": 23, "percent_of_heat": 2.4}, {"branch": 3, "at": "q = (1/5, 0, −1/9)", "equivalent_wavevectors": 2, "frequency_cm-1": 25, "speed_km_per_s": 3.9, "lifetime_ps": 13, "percent_of_heat": 1.9}, {"branch": 3, "at": "q = (1/5, 1/17, −1/9)", "equivalent_wavevectors": 4, "frequency_cm-1": 32, "speed_km_per_s": 3.8, "lifetime_ps": 7.2, "percent_of_heat": 1.7}, {"branch": 1, "at": "q = (1/5, 1/17, 0)", "equivalent_wavevectors": 4, "frequency_cm-1": 15, "speed_km_per_s": 1.9, "lifetime_ps": 27, "percent_of_heat": 1.6}, {"branch": 3, "at": "q = (0, 1/17, 1/9)", "equivalent_wavevectors": 4, "frequency_cm-1": 34, "speed_km_per_s": 3.9, "lifetime_ps": 5.6, "percent_of_heat": 1.4}, {"branch": 3, "at": "q = (0, 0, 1/9)", "equivalent_wavevectors": 2, "frequency_cm-1": 26, "speed_km_per_s": 3.8, "lifetime_ps": 8.8, "percent_of_heat": 1.3}, {"branch": 2, "at": "q = (1/5, 1/17, −1/9)", "equivalent_wavevectors": 4, "frequency_cm-1": 20, "speed_km_per_s": 2.3, "lifetime_ps": 13, "percent_of_heat": 1.1}], "heat_capacity_weighted_anharmonic_linewidth_percent_of_frequency": 6.4, "cubic_forces_at_classical_thermal_displacements_percent_of_harmonic": 29, "four_phonon_percent_of_heat_carrying_phonons_scattering": 10, "tunnelling_percent_of_conductivity": 23}, "ground_state": {"method": "r²SCAN", "program": "dft", "energy_above_hull_meV_per_atom": 67, "magnetic_order": "antiferromagnetic"}, "notes_on_the_results": {"notes": ["The direction of the lowest principal value lies 13° from the normal to b and c.", "The forces are those of the antiferromagnetic state that was calculated, at 0 K. Its spins then have less symmetry than the crystal, so the fit averages the force constants over their domains, and misses the harmonic forces by 2.3%. Heat that the spins carry is left out, and so is their scattering of phonons. That scattering would lower the lattice's part, above all where the spins are disordered.", "The conductivity would be 9% higher without four-phonon scattering, and 1% lower in the relaxation-time approximation.", "Our own correction for the longest sound waves, which phono3py's mesh samples poorly, gives 8% of the conductivity.", "The grains' walls are taken to scatter every phonon. The conductivity in grains includes 0.22 W/(m K) of tunnelling, which was calculated again with the walls' scattering added to the modes' widths. The values by axis within one grain include tunnelling.", "Tunnelling isn't calculated again for the mean values without four-phonon scattering and with one isotope of each element, but is held at 0.22 W/(m K).", "By the fitted force constants, the lowest optical mode at Γ is 82 cm⁻¹, moving the atoms mostly along b, with 59% of its kinetic energy on Se (45% on Se2) and 34% on Mn (28% on Mn1); and the lowest mode of the waves that double the cell, at the zone-boundary point q = (1, 0, 0), is 42 cm⁻¹, moving the atoms mostly along b, with 60% of its kinetic energy on Se (23% on Se2 and 17% on Se1), 25% on Rh and 16% on Mn (16% on Mn1). A mode can be low because its atoms are heavy, so these shares needn't show which atom is held most loosely.", "At 600 K its phonons are strongly damped. Heat then also shifts their frequencies, which is left out, and can change the value by a third or more.", "A separate calculation of its harmonic spectrum, by frozen waves, found no imaginary mode at its own wavevectors.", "The remaining notes are on the crystal's structure and ground state.", "In its magnetic order, a distortion strains the crystal by up to 0.5% and shifts atoms by up to 0.03 Å, which is averaged out in the structure that is given."]}, "run_times": {"this_property": ["Drawing of randomly displaced supercells: 2 s on 4 vCPUs (AMD EPYC).", "r²SCAN single point, 104 runs (spin-polarised): from 40 s (42 atoms, 18 k-points) to 3.5 min (70 atoms, 24 k-points) on 16 vCPUs, summing to 3.2 h.", "phono3py and FourPhonon, phonon Boltzmann transport with three-phonon scattering and randomly sampled four-phonon processes, after a fit of force constants to given forces (7 atoms, 1,530 three-phonon q-points): 5.7 min on 16 vCPUs (AMD EPYC).", "Together these used 52 vCPU-hours."]}}